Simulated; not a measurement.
{"formula": "C16H18ClN3O2", "space_group": "P-1", "property": "Bader charges", "method": {"name": "r²SCAN+rVV10, with Bader's analysis of the density", "program": "our DFT code", "known_error": "In our tests on over 100 crystals, our DFT code's and VASP's mean charges of an element differed by 0.01 e in the median, and by about 0.3 e at most, in perchlorates, where our DFT code's match a calculation with all the electrons."}, "notes": ["Sites are numbered by element in the order of the structure's list, and are given only where an element's atoms differ by 0.05 e or more.", "A Bader charge is not an oxidation state: in a salt it's usually smaller, and in an alloy it also counts how the atoms share the space.", "Our own script averages the atoms' charges, and gives any maximum of the density on a bond between two like atoms of a non-metal or metalloid to those atoms.", "The remaining notes are on the crystal's structure and ground state.", "In a crystal of molecules, the gap in r²SCAN+rVV10 was typically 35 to 45% narrower than by G₀W₀ in our tests."], "structure": {"cell": {"a": 6.602, "b": 9.344, "c": 12.147, "alpha": 93.27, "beta": 96.48, "gamma": 93.54}, "sites": [["C", "2i", 0.1087, 0.104, 0.184], ["C", "2i", 0.1215, 0.9812, 0.2435], ["C", "2i", 0.141, 0.2388, 0.2395], ["C", "2i", 0.1705, 0.9941, 0.3585], ["C", "2i", 0.1885, 0.2517, 0.3549], ["C", "2i", 0.2059, 0.1283, 0.4157], ["C", "2i", 0.2224, 0.388, 0.4186], ["C", "2i", 0.2419, 0.2808, 0.6036], ["C", "2i", 0.2481, 0.4063, 0.5333], ["C", "2i", 0.2682, 0.557, 0.5555], ["C", "2i", 0.2811, 0.1413, 0.5382], ["C", "2i", 0.3028, 0.6425, 0.6597], ["C", "2i", 0.3132, 0.5822, 0.7631], ["C", "2i", 0.331, 0.7927, 0.6592], ["C", "2i", 0.3587, 0.6699, 0.8586], ["C", "2i", 0.3724, 0.8756, 0.7567], ["H", "2i", 0.0563, 0.3477, 0.9304], ["H", "2i", 0.0739, 0.0956, 0.0943], ["H", "2i", 0.0966, 0.8752, 0.201], ["H", "2i", 0.0926, 0.2705, 0.635], ["H", "2i", 0.1301, 0.3344, 0.1931], ["H", "2i", 0.1838, 0.8973, 0.4037], ["H", "2i", 0.2229, 0.4152, 0.0208], ["H", "2i", 0.2254, 0.5484, 0.2985], ["H", "2i", 0.2151, 0.0501, 0.5776], ["H", "2i", 0.2894, 0.4682, 0.7714], ["H", "2i", 0.3226, 0.8424, 0.581], ["H", "2i", 0.3569, 0.296, 0.6762], ["H", "2i", 0.3524, 0.1986, 0.9356], ["H", "2i", 0.372, 0.6299, 0.9409], ["H", "2i", 0.3972, 0.9912, 0.763], ["H", "2i", 0.4307, 0.8723, 0.9281], ["H", "2i", 0.4469, 0.1314, 0.5462], ["H", "2i", 0.4387, 0.8047, 0.1062], ["O", "2i", 0.1954, 0.3362, 0.9641], ["O", "2i", 0.4606, 0.1333, 0.9247], ["N", "2i", 0.2288, 0.5212, 0.3796], ["N", "2i", 0.2577, 0.6252, 0.46], ["N", "2i", 0.3878, 0.8126, 0.8538], ["Cl", "2i", 0.2479, 0.6114, 0.1367]], "relaxed_in": "r²SCAN+rVV10", "starting_structure": "a measured one from the Crystallography Open Database"}, "values": {"mean_charges_e": {"C": 0.11, "H": 0.24, "O": -1.25, "N": -0.96, "Cl": -0.76}, "charges_of_unlike_sites_e": {"C1": -0.04, "C2": -0.05, "C3": -0.04, "C4": -0.06, "C5": 0.0, "C6": -0.03, "C7": 0.42, "C8": 0.04, "C9": 0.01, "C10": 0.5, "C11": 0.02, "C12": 0.01, "C13": 0.03, "C14": 0.04, "C15": 0.48, "C16": 0.48, "H1": 0.6, "H2": 0.05, "H3": 0.07, "H4": 0.03, "H5": 0.07, "H6": 0.06, "H7": 0.6, "H8": 0.51, "H9": 0.02, "H10": 0.11, "H11": 0.1, "H12": 0.03, "H13": 0.64, "H14": 0.15, "H15": 0.15, "H16": 0.54, "H17": 0.03, "H18": 0.59, "N1": -0.85, "N2": -0.66, "N3": -1.37}, "mean_basin_volumes_Å3": {"C": 9.8, "H": 5.0, "O": 20.6, "N": 13.4, "Cl": 34.9}}, "ground_state": {"method": "r²SCAN+rVV10", "program": "our DFT code", "energy_above_hull_meV_per_atom": 164, "magnetic_order": "none"}, "notes_on_the_results": {"notes": ["The basins leave out 2% of the cell, where the density is under 0.001 electrons per bohr³."]}, "run_times": {"this_property": ["Our DFT code, r²SCAN+rVV10 single point with Bader charges (80 atoms, 60 k-points): 41 s on 16 vCPUs (AMD EPYC)."]}}